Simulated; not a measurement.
{"formula": "Ag6(BO4)(SO4)", "space_group": "I4_1/amd", "property": "band gap", "method": {"name": "HSE06, without phonons or spin–orbit coupling", "program": "dft", "known_error": "In our tests HSE06 closed several narrow gaps, of up to 0.3 eV, and an optical one of 0.75 eV. A zero can also be false where the real crystal has a lower symmetry."}, "notes": ["The calculation keeps the crystal's symmetry, so it could miss a gap that needs orbitals or charges to order, or atoms to pair."], "caution": "The crystal's structure or ground state is in some doubt; see the notes after the results.", "values": {"band_gap_eV": 0.0}, "structure": {"origin_choice": 2, "cell": {"a": 6.911, "c": 16.885}, "sites": [["Ag", "8e", 0, 0.25, 0.1143], ["Ag", "16f", 0.1954, 0, 0], ["B", "4a", 0, 0.75, 0.125], ["S", "4b", 0, 0.25, 0.375], ["O", "16h", 0, 0.0717, 0.8255], ["O", "16h", 0, 0.0752, 0.4258]], "relaxed_in": "r²SCAN", "starting_structure": "a guess, made by putting other elements into another crystal's structure, and relaxing or resizing it with learned potentials"}, "ground_state": {"method": "r²SCAN", "program": "dft", "energy_above_hull_meV_per_atom": 0, "band_gap_eV": 0.0, "magnetic_order": "none"}, "notes_on_the_results": {"notes": ["The valence and conduction bands overlap, by at least 0.26 eV.", "The remaining notes are on the crystal's structure and ground state.", "By the formula's charges, there are holes on its Ag or its anions, which r²SCAN may spread too far. So the real crystal may have moments or a gap, as most other salts with such holes do in our calculations."]}, "run_times": {"this_property": ["HSE06 single point with band energies (32 atoms, 75 k-points, bands at 8 k-points): 64 s on 32 vCPUs (Intel Xeon).", "HSE06 single point (32 atoms, 75 k-points): 82 s on 16 vCPUs (Intel Xeon).", "Together these used 56 vCPU-minutes."]}}